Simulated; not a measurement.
{"formula": "Ba2PtBi6", "space_group": "P-3m1", "property": "relaxed structure and formation energy", "method": {"name": "r²SCAN+rVV10", "program": "dft"}, "notes": ["A learned potential took the relaxation's first steps, and DFT finished it. No distortion of lower symmetry was looked for, except any that an order of spins or orbitals brings, so the crystal may be unstable against one.", "The values with spin–orbit coupling rest on a further run, with no atom moved. All the others leave it out.", "The hull is built from a list of measured and predicted phases of these elements, in the same method. Most of those were relaxed by a learned potential and then loosely by DFT, which in a few left the potential's cell as it was.", "In our tests the cohesive energies of 22 transition metals missed by 0.4 eV per atom on average, and a compound carries its elements' errors in proportion.", "Without spin–orbit coupling, which lowers free atoms of Tl, Pb, Bi and Po, the cohesive energy is too high.", "The states at the Fermi level are averaged over about 0.1 eV.", "The formation energy is relative to bcc Ba, fcc Pt and rhombohedral Bi.", "Our list of phases has no other structure of this formula, so none was compared."], "values": {"formation_energy_eV_per_atom": -0.539, "energy_above_hull_meV_per_atom": 97, "cohesive_energy_eV_per_atom": 3.41, "band_gap_eV": 0.0, "states_at_fermi_level_per_eV_per_atom": 0.69, "unenhanced_sommerfeld_coefficient_mJ_per_K2_per_mol_of_atoms": 1.62, "density_g_per_cm3": 9.96, "volume_Å3_per_atom": 31.93, "magnetic_order": "none", "formation_energy_with_spin_orbit_eV_per_atom": -0.538, "band_gap_with_spin_orbit_eV": 0.0, "states_at_fermi_level_with_spin_orbit_per_eV_per_atom": 0.67, "dimensions_of_bonding": 3, "is_polar": false, "nearest_neighbours_Å": {"Pt–Bi": 2.83, "Ba–Bi": 3.66}, "neighbours": {"Ba": "12 Bi (6 at 3.66, 3 at 3.73 and 3 at 3.74 Å) [anticuboctahedron]", "Pt": "6 Bi at 2.83 Å [octahedron, angles 84 to 96°]", "Bi": "1 Pt at 2.83 Å, 4 Bi (2 at 3.45 and 2 at 3.50 Å) and 4 Ba (2 at 3.66, 1 at 3.73 and 1 at 3.74 Å)"}, "lowest_mixture_of_other_formulas": [{"formula": "BaBi2", "space_group": "P2_1/m", "share_of_atoms": 0.667, "formation_energy_eV_per_atom": -0.817, "structure_is_by_analogy": true}, {"formula": "PtBi2", "space_group": "Pbca", "share_of_atoms": 0.333, "formation_energy_eV_per_atom": -0.274, "structure_is_from": "the Materials Project"}], "energy_above_that_mixture_meV_per_atom": 97}, "structure": {"cell": {"a": 7.263, "c": 6.29}, "sites": [["Ba", "2d", "1/3", "2/3", 0.2138], ["Pt", "1a", 0, 0, 0], ["Bi", "6i", 0.1728, 0.8272, 0.7127]], "relaxed_in": "r²SCAN+rVV10", "before_relaxation": {"source": "a calculated one from the Alexandria database", "space_group": "P-3m1", "cell": {"a": 7.286, "c": 6.502}, "sites": [["Ba", "2d", "1/3", "2/3", 0.2075], ["Pt", "1a", 0, 0, 0], ["Bi", "6i", 0.1732, 0.8268, 0.7111]]}}, "notes_on_the_results": {"notes": ["The relaxed crystal is itself among the listed phases, one from Alexandria.", "No moments survive from a start with parallel spins."], "on_the_method": {"known_error": "On compounds with a large volume per atom in our tests, it missed measured formation enthalpies by 0.06 eV per atom and volumes by 1.7% on average. Its competing phases and elements may have used any of our builds. Put on one zero, their energies agreed within 0.13 meV per atom in nine of ten, but about one magnetic run in fifty ended in another state."}}, "run_times": {"relaxation_and_ground_state": ["The learned potential PET-MAD, first guess at the structure, which DFT may not use (9 atoms): 12 s on 4 vCPUs (AMD EPYC).", "r²SCAN+rVV10 single point, 3 runs (9 atoms): from 10 s (150 k-points, light settings) to 17 s (150 k-points, spin-polarised, light settings) on 4 vCPUs (AMD EPYC), summing to 39 s.", "r²SCAN+rVV10 single point (9 atoms, 384 k-points): 9 s on 16 vCPUs (AMD EPYC).", "r²SCAN+rVV10 relaxation, 2 runs (9 atoms): 12 s (150 k-points, 5 steps) and 21 s (384 k-points, 6 steps) on 16 vCPUs (AMD EPYC).", "r²SCAN+rVV10 single point with band energies (9 atoms, 180 k-points, bands at 114 k-points): 13 s on 16 vCPUs (AMD EPYC).", "r²SCAN+rVV10 single point with density of states (9 atoms, 80 k-points, 640-point k-mesh for the density of states): 11 s on 16 vCPUs (AMD EPYC).", "r²SCAN+rVV10+SOC single point with density of states (9 atoms, 80 k-points, 640-point k-mesh for the density of states): 25 s on 16 vCPUs (AMD EPYC).", "Together these used 28 vCPU-minutes."]}}